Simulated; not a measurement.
{"formula": "Ba2GeSi", "space_group": "P2_1/m", "property": "orbital make-up of the electronic states", "method": {"name": "r²SCAN, with Löwdin's projections of the states", "program": "our DFT code", "known_error": "In our tests on 61 crystals, our DFT code and VASP agreed within 0.05 eV on a centre and 1 point on a share nine times in ten, but another choice of orbitals often changes a share by 10 to 60% of itself, and typically moves a centre by 0.1 eV, or by 0.3 for an early metal's d and 0.7 for a metal's p."}, "notes": ["Our DFT code projects the states on free atoms' orbitals, made orthogonal by Löwdin's method, and our own script averages over energy, so counts and shares are approximate.", "A shell's centre is the mean energy of the middle 80% of its filled states, over all its element's atoms, and its marks are the means around their 10% and 90% points. Its count includes its share of the bonds, so a formally empty shell has one too.", "Energies are from the Fermi level, and states are counted down to −17 eV. A shell may have gaps between its marks, so its centre is a mean and needn't be a level. Weight in a distant band can pull a mark far out, and the centre too.", "Densities of states are of both spins, and are converged to about 5%, except beside narrow peaks and in dips. Those at the Fermi level are averaged over about 0.1 eV, so beside a steep edge they take in its tail.", "The rest of the states lies in shells that aren't named, such as most elements' outer s, or in no orbital, as between the atoms. Most metals' empty p shells aren't projected on, so their neighbours' counts and shares take in part of that weight.", "The empty d shell of Ba is projected on for the shares, and not for the counts.", "The d shell of Ba is wide enough to take in part of the neighbours' states, so its weight at the Fermi level can be too high.", "These states are calculated without spin–orbit coupling, which would split Ba 5p."], "structure": {"cell": {"a": 6.542, "b": 4.232, "c": 9.707, "beta": 105.6}, "sites": [["Ba", "2e", 0.2049, 0.25, 0.4298], ["Ba", "2e", 0.7086, 0.25, 0.9323], ["Ge", "2e", 0.6569, 0.25, 0.2811], ["Si", "2e", 0.1614, 0.25, 0.7798]], "relaxed_in": "r²SCAN", "starting_structure": "a calculated one from the Alexandria database"}, "values": {"filled_shells": {"Ba 5p": {"electrons_per_atom": 6.0, "centre_eV": -14.19, "lower_mark_eV": -14.6, "upper_mark_eV": -13.8}, "Ge 4s": {"electrons_per_atom": 1.6, "centre_eV": -8.33, "lower_mark_eV": -10.0, "upper_mark_eV": -4.9}, "Ge 4p": {"electrons_per_atom": 3.6, "centre_eV": -2.32, "lower_mark_eV": -6.7, "upper_mark_eV": -0.9}, "Si 3p": {"electrons_per_atom": 3.5, "centre_eV": -2.21, "lower_mark_eV": -6.7, "upper_mark_eV": -0.8}}, "states_at_the_fermi_level_per_eV_per_atom": 0.23, "mean_states_per_eV_per_atom_in_ranges_from_the_fermi_level": {"−1.5 to 0 eV": 0.54, "−0.3 to 0 eV": 0.15, "0 to 0.3 eV": 0.41, "0 to 1.5 eV": 0.71}, "shares_at_the_fermi_level_percent": {"Ba 5d": 64, "Si 3p": 10, "Ge 4p": 10, "Ge 4s": 2, "the rest": 14}, "states_at_the_fermi_level_per_eV_per_atom_of_its_element": {"Ba 5d": 0.29, "Ge 4s": 0.018, "Ge 4p": 0.094, "Si 3p": 0.094}}, "ground_state": {"method": "r²SCAN", "program": "our DFT code", "energy_above_hull_meV_per_atom": 6, "magnetic_order": "none"}, "notes_on_the_results": {"notes": ["Within 1.5 eV of the Fermi level the density of states, per eV and atom and averaged over about 0.1 eV, is highest (1.12) at −1.35 eV. It stays above half of that from −1.68 to −0.68 eV, which reaches beyond those 1.5 eV. Within 1.5 eV of the Fermi level it is lowest (0.14) at −0.15 eV."]}, "run_times": {"this_property": ["Our DFT code, r²SCAN single point with density of states, 2 runs (8 atoms, 216 k-points, 1,232-point k-mesh for the density of states): 30 to 31 s each on 16 vCPUs (AMD EPYC).", "Of these, the runs added for the analysis of the shells (methods run: r²SCAN) used 8.0 vCPU-minutes.", "Of these, the runs added for the analysis of the Fermi level (methods run: r²SCAN) used 8.3 vCPU-minutes.", "A calculation may also rest on runs that weren't added for it."]}}